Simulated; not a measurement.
{"material": "amorphous In₇₆Ga₁₈Zn₆ oxide", "family": "amorphous oxide semiconductors", "design": {"base": "In", "second": "Zn", "second_percent": 6, "third": "Ga", "third_percent": 18, "fourth": null, "fourth_percent": 0}, "nominal_atomic_percent": {"Ga": 7.29, "In": 30.77, "O": 59.51, "Zn": 2.43}, "method": "One cell of this glass, which learned potentials quenched from the melt and DFT then relaxed. One cell's values scatter about the glass's. Springs kept the hot anions from pairing. So fast a quench leaves more disorder than a real glass has, and the composition may really crystallise or unmix. VASP then calculated the cells in r²SCAN+rVV10 at one k-point, without spin. A cell counts as relaxed if no force is over 0.15 eV/Å. A learned potential proposes how the ions follow a strain or a field, and directions in which it slides are pinned. That can leave one cell's modulus a fifth too high. The moduli are Voigt's averages, an upper bound. Neighbours are counted within 1.32 times the cation's usual distance to its three nearest anions, and their means are over the cations. The mean bond length averages each kind of bond's median. The formation energy is from the elements' crystals and molecules, whose runs had their own cutoff and k-meshes, with no correction. The electrons' responses are plain r²SCAN's. ε∞ is from our DFT code, by perturbation theory on a 3×3×3 mesh, with the cells as VASP had relaxed them. The ions' part of κ is VASP's, with Born charges from a finite field at one k-point. The spectrum is VASP's, of independent electrons on a 3×3×3 mesh, with the empty bands raised by HSE06's shift. Tauc's line is fitted where α is 30,000 to 200,000 per cm, and no gap is given where it ends well below the cells' lowest transitions. The index is at 633 nm, from our DFT code's ε∞, with that spectrum's dispersion.", "check_against_measurements": {"summary": "Against measurements on dense films and bulk glasses of oxides and oxynitrides, this method's mean error, and its root-mean-square error in a change, were: density 1% low and 5% (45 cases); Young's modulus 18% low and 21% (29 cases); index 1% high and 3% (34 cases); dielectric constant κ 3% low and 37% (76 cases); Tauc gap 13% low and 23% (31 cases, and 1 with no value). Over amorphous materials of all sorts, they were 1% high and 2% for 50 bond lengths, and 1% high and 13% for 53 coordination numbers. No formation energy or thermal conductivity was compared. Those cases had ε∞ from VASP's finite field at one k-point, so the index and κ with our DFT code's ε∞ haven't been compared with measurements.", "properties": {"density": {"bar": "met", "least_change_taken_as_resolved": "12%"}, "Young's modulus": {"bar": "missed, with an error in a change of 21% (23% among films), against a bar of 11% and 64% for predicting no change", "least_change_taken_as_resolved": "26%"}, "refractive index": {"bar": "missed, with an error in a change of 4.1% among films, against a bar of 3.5% and 19% for predicting no change", "least_change_taken_as_resolved": "7%"}, "dielectric constant κ": {"bar": "missed, with an error in a change of 37% (45% among films), against a bar of 15% and 90% for predicting no change", "least_change_taken_as_resolved": "57%"}, "mean bond length": {"bar": "missed, with an error in a change of 2.7% among films, against a bar of 2% and 22% for predicting no change", "least_change_taken_as_resolved": "4%"}, "mean coordination number": {"bar": "missed, with an error in a change of 13% (15% among films), against a bar of 10% and 69% for predicting no change", "least_change_taken_as_resolved": "17%"}}}, "atoms_in_the_cell": {"Ga": 7, "In": 31, "O": 59, "Zn": 2}, "density_g_per_cm3": 6.596, "youngs_modulus_gpa": 98.475, "mean_coordination": 5.375, "mean_bond_length_angstrom": 2.116, "formation_energy_ev_per_atom": -1.804, "static_dielectric_constant": 16.053, "refractive_index": 2.163, "bulk_modulus_gpa": 114.575, "shear_modulus_gpa": 36.291, "electronic_dielectric_constant": 4.392, "hse06_gap_between_levels_at_gamma_ev": 2.247, "failures": [], "structure_from_the_learned_potential": {"cubic_cell_side_angstrom": 10.915, "positions_angstrom": {"Ga": [[7.689, 10.465, 4.426], [3.684, 5.5, 8.915], [7.997, 4.368, 10.795], [5.405, 8.872, 6.214], [0.13, 7.608, 5.114], [8.631, 5.2, 2.771], [4.533, 0.167, 4.145]], "In": [[6.525, 4.228, 7.785], [0.576, 4.127, 9.13], [6.143, 0.695, 7.281], [2.631, 8.277, 3.077], [4.821, 3.213, 4.678], [1.128, 7.617, 8.347], [1.034, 4.068, 3.635], [7.814, 6.68, 5.518], [6.011, 2.743, 2.088], [5.265, 9.783, 1.468], [6.355, 7.546, 9.745], [3.773, 10.166, 9.245], [10.58, 10.391, 2.959], [8.802, 1.945, 8.756], [10.801, 2.216, 0.813], [2.095, 10.21, 5.931], [5.617, 1.681, 10.232], [2.65, 5.63, 6.033], [8.271, 8.108, 2.0], [0.43, 9.679, 10.78], [3.264, 4.359, 1.407], [8.953, 9.388, 7.475], [5.19, 6.53, 3.588], [0.506, 6.47, 1.168], [10.687, 1.329, 6.005], [2.885, 1.116, 1.621], [3.28, 2.516, 7.116], [9.256, 6.574, 8.881], [8.298, 10.882, 0.364], [8.866, 2.514, 3.648], [9.987, 4.569, 6.255]], "O": [[7.012, 8.986, 0.581], [9.617, 6.567, 2.059], [4.65, 1.287, 5.749], [3.348, 6.882, 4.525], [4.134, 0.163, 0.165], [6.807, 2.654, 3.976], [9.386, 1.148, 2.058], [7.078, 9.959, 6.134], [4.823, 4.103, 6.577], [4.48, 2.884, 0.632], [1.761, 2.889, 1.943], [2.533, 4.23, 8.105], [9.426, 7.878, 5.978], [5.482, 5.763, 8.87], [6.106, 10.305, 3.491], [1.69, 8.198, 0.907], [3.951, 9.598, 5.243], [8.919, 0.824, 4.86], [3.162, 5.633, 10.674], [0.626, 5.789, 5.122], [0.87, 0.229, 4.551], [5.123, 9.706, 7.789], [1.001, 0.221, 1.343], [10.881, 5.801, 7.722], [4.459, 7.767, 2.039], [4.775, 4.557, 2.971], [10.086, 3.878, 2.428], [8.817, 9.319, 3.593], [6.918, 3.326, 9.709], [3.471, 10.23, 2.726], [7.392, 2.367, 7.176], [7.935, 6.186, 10.441], [4.269, 1.754, 3.152], [7.511, 4.198, 1.628], [1.741, 9.847, 9.113], [9.709, 9.391, 1.074], [4.586, 8.476, 10.249], [1.14, 8.479, 6.419], [2.962, 6.832, 7.806], [10.0, 0.679, 10.211], [0.639, 8.458, 3.569], [4.442, 1.367, 8.527], [1.243, 2.349, 10.036], [5.857, 7.235, 5.602], [10.291, 8.483, 9.063], [7.254, 6.691, 3.245], [7.267, 0.473, 9.286], [6.585, 0.947, 1.076], [10.595, 3.045, 4.892], [8.201, 5.381, 7.274], [10.384, 2.952, 7.629], [1.767, 1.028, 7.102], [0.287, 6.025, 10.122], [9.948, 0.239, 7.605], [8.655, 4.97, 4.627], [7.689, 7.976, 8.245], [9.568, 3.499, 10.287], [2.636, 3.692, 5.149], [1.894, 5.62, 2.408]], "Zn": [[3.399, 7.429, 0.356], [0.749, 0.857, 8.845]]}}, "structure_relaxed_by_dft": {"cubic_cell_side_angstrom": 10.884, "positions_angstrom": {"Ga": [[7.673, 10.421, 4.41], [3.686, 5.493, 8.876], [7.985, 4.363, 10.772], [5.381, 8.816, 6.211], [0.112, 7.598, 5.08], [8.606, 5.188, 2.779], [4.523, 0.156, 4.119]], "In": [[6.518, 4.216, 7.764], [0.594, 4.13, 9.121], [6.127, 0.687, 7.247], [2.616, 8.246, 3.057], [4.8, 3.205, 4.663], [1.138, 7.631, 8.315], [1.034, 4.066, 3.62], [7.796, 6.651, 5.523], [5.992, 2.735, 2.081], [5.232, 9.739, 1.445], [6.339, 7.543, 9.73], [3.749, 10.157, 9.214], [10.544, 10.364, 2.957], [8.781, 1.942, 8.724], [10.769, 2.218, 0.819], [2.114, 10.182, 5.926], [5.599, 1.678, 10.196], [2.617, 5.63, 6.018], [8.234, 8.074, 1.987], [0.419, 9.656, 10.745], [3.256, 4.353, 1.393], [8.904, 9.373, 7.476], [5.167, 6.506, 3.592], [0.493, 6.464, 1.179], [10.674, 1.32, 5.987], [2.862, 1.111, 1.614], [3.266, 2.515, 7.092], [9.244, 6.555, 8.872], [8.273, 10.85, 0.36], [8.836, 2.513, 3.642], [9.98, 4.554, 6.245]], "O": [[6.989, 8.958, 0.56], [9.609, 6.57, 2.123], [4.628, 1.275, 5.727], [3.328, 6.876, 4.52], [4.113, 0.181, 0.161], [6.784, 2.636, 3.979], [9.343, 1.148, 2.053], [7.049, 9.914, 6.113], [4.817, 4.096, 6.566], [4.486, 2.912, 0.602], [1.759, 2.888, 1.943], [2.528, 4.223, 8.076], [9.389, 7.868, 5.972], [5.49, 5.745, 8.876], [6.096, 10.263, 3.454], [1.682, 8.187, 0.892], [3.95, 9.553, 5.225], [8.919, 0.804, 4.835], [3.099, 5.606, 10.62], [0.607, 5.771, 5.08], [0.886, 0.22, 4.54], [5.102, 9.67, 7.781], [0.983, 0.227, 1.338], [0.015, 5.798, 7.694], [4.451, 7.73, 2.028], [4.761, 4.544, 2.964], [10.071, 3.874, 2.403], [8.798, 9.263, 3.587], [6.918, 3.306, 9.68], [3.445, 10.195, 2.713], [7.378, 2.358, 7.143], [7.917, 6.192, 10.454], [4.256, 1.752, 3.127], [7.495, 4.173, 1.638], [1.727, 9.811, 9.066], [9.669, 9.356, 1.065], [4.569, 8.477, 10.232], [1.14, 8.459, 6.385], [2.973, 6.84, 7.775], [9.985, 0.677, 10.178], [0.623, 8.436, 3.527], [4.432, 1.371, 8.49], [1.27, 2.356, 10.029], [5.83, 7.166, 5.614], [10.256, 8.473, 9.044], [7.225, 6.661, 3.241], [7.252, 0.448, 9.248], [6.568, 0.946, 1.066], [10.573, 3.032, 4.875], [8.211, 5.349, 7.283], [10.384, 2.939, 7.618], [1.769, 1.022, 7.086], [0.231, 6.0, 10.115], [9.902, 0.248, 7.579], [8.608, 4.919, 4.634], [7.658, 7.934, 8.213], [9.553, 3.489, 10.259], [2.626, 3.678, 5.138], [1.904, 5.623, 2.401]], "Zn": [[3.384, 7.395, 0.338], [0.744, 0.881, 8.821]]}}, "run_times": ["r²SCAN response to a field in our DFT code, 4 runs (99 to 101 atoms): 28 to 34 s each on one H100."]}